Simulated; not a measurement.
{"material": "amorphous Zr₄₆Zn₃₀Hf₁₄Ta₁₀ oxide", "nominal_atomic_percent": {"Hf": 5.09, "O": 63.64, "Ta": 3.64, "Zn": 10.91, "Zr": 16.73}, "how_its_cells_were_made": "The learned potential PET-MAD-S 1.6 cooled 6 melts of about 101 atoms (starting temperature 3300 to 4100 K) at 72 to 91 K/ps, with its pressure corrected to DFT's, to 45% of their starting temperature, and then to 300 K in a few ps. VASP, in r²SCAN+rVV10 without spin, then relaxed each glass's atoms and volume at 0 K. Springs kept the hot anions from pairing. So fast a quench leaves more disorder than a real glass has, and the composition may really crystallise or unmix.", "cell": "Number 1 of 6. One cell's values scatter about the glass's.", "atoms_in_the_cell": {"Hf": 5, "O": 65, "Ta": 4, "Zn": 11, "Zr": 17}, "structure": {"method": "A learned potential's quench, last relaxed in r²SCAN+rVV10 by our DFT code.", "cubic_cell_side_angstrom": 10.807, "positions_angstrom": {"Hf": [[2.21, 0.69, 3.04], [5.31, 0.75, 2.46], [10.19, 9.82, 1.16], [1.22, 3.96, 5.18], [1.95, 5.27, 9.74]], "O": [[7.47, 8.98, 5.89], [5.34, 3.05, 7.24], [10.24, 8.97, 5.63], [8.5, 8.6, 0.65], [10.49, 4.29, 6.38], [2.42, 7.82, 5.26], [8.15, 2.92, 3.38], [7.46, 8.09, 8.63], [3.77, 10.17, 2.0], [7.64, 4.33, 7.8], [6.79, 10.78, 3.61], [2.18, 5.46, 6.13], [7.18, 5.19, 4.6], [5.59, 6.43, 7.38], [9.34, 0.57, 4.39], [0.26, 1.54, 7.36], [4.91, 8.4, 5.91], [6.48, 2.47, 9.62], [2.86, 9.52, 10.18], [10.11, 9.0, 8.87], [3.03, 6.97, 10.54], [10.78, 6.54, 4.52], [1.49, 7.53, 2.68], [4.64, 6.01, 5.08], [4.09, 7.31, 2.11], [1.1, 2.24, 1.85], [3.55, 1.93, 9.37], [5.88, 5.24, 9.74], [5.57, 2.44, 4.17], [9.97, 8.94, 3.04], [8.39, 2.61, 6.06], [9.09, 0.6, 1.72], [0.05, 0.46, 10.5], [6.34, 2.39, 1.6], [3.69, 0.16, 6.8], [3.67, 4.33, 0.02], [3.45, 5.13, 8.29], [10.51, 4.08, 3.55], [8.58, 5.92, 9.8], [6.88, 5.46, 1.54], [1.24, 10.17, 1.95], [5.23, 9.87, 8.87], [3.62, 1.96, 2.21], [8.25, 10.81, 9.7], [4.55, 4.68, 2.4], [9.54, 6.19, 1.48], [6.34, 10.8, 0.78], [9.23, 3.01, 0.84], [0.87, 3.6, 9.5], [9.14, 2.12, 8.92], [8.21, 6.61, 6.69], [3.0, 7.91, 7.92], [0.75, 1.82, 4.36], [6.35, 0.8, 6.51], [1.3, 10.31, 8.18], [3.94, 0.42, 4.23], [2.16, 4.79, 3.45], [1.5, 10.18, 4.63], [9.16, 10.64, 7.13], [7.26, 7.83, 3.59], [1.32, 5.0, 0.94], [2.76, 2.81, 5.72], [0.61, 8.35, 0.27], [5.71, 7.76, 10.77], [0.6, 6.55, 9.02]], "Ta": [[10.15, 0.38, 8.71], [3.6, 6.49, 6.69], [7.18, 5.98, 8.48], [0.77, 8.19, 4.36]], "Zn": [[7.89, 7.16, 1.93], [9.88, 7.16, 10.46], [8.67, 4.56, 5.75], [7.41, 1.54, 4.77], [3.52, 6.22, 3.57], [4.37, 8.07, 9.35], [3.49, 9.59, 5.3], [0.24, 2.45, 0.08], [5.8, 9.81, 6.94], [10.46, 3.39, 8.02], [8.5, 4.75, 0.53]], "Zr": [[0.3, 5.72, 2.58], [8.93, 8.49, 7.25], [6.45, 3.99, 3.11], [1.34, 8.46, 9.14], [2.7, 8.62, 1.28], [4.74, 3.54, 9.08], [7.35, 2.21, 7.66], [4.44, 1.84, 5.78], [3.32, 0.13, 8.74], [4.94, 5.99, 0.74], [2.78, 3.71, 1.79], [9.9, 2.18, 2.95], [6.9, 9.36, 10.27], [0.03, 0.37, 5.72], [8.27, 9.54, 4.08], [6.49, 7.02, 5.38], [7.7, 1.62, 0.26]]}}, "density": {"method": "The volume that VASP's r²SCAN+rVV10 gave after the learned potential's quench.", "known_error": "It was 4% from the measured density (root mean square) in 45 oxide glasses and dense films.", "g_per_cm3": 6.48}, "thermal_conductivity": {"method": "Calculated by the harmonic theory of Allen and Feldman, in r²SCAN+rVV10 without spin, by our plane-wave PAW DFT code. That relaxed the cell's atoms again at its volume, to 0.003 eV/Å, and found its force constants by perturbation theory, at 500 eV and Γ. They were interpolated to 4×4×4 wavevectors, with the long-ranged forces of the Born charges. A mode's diffusivity sums its couplings to the others by the heat flux, and we gave that sum's delta function a Gaussian's standard deviation of 1 meV, which is four spacings of the lower half of the modes. The modes have Bose–Einstein statistics, and the structure is frozen at every temperature. Anharmonicity, the long free paths of sound waves, any electrons' heat and a film's interfaces are left out.", "known_error": "It usually reads low, and it failed its check on films. For about 55 bulk oxide glasses at room temperature, it gave a median 0.8 of the measured value, and 0.65 to 1.1 for eight in ten. About a quarter of those were measured as diffusivities, which we multiplied by our own heat capacities. For 19 oxide and nitride films the median was 0.8 too, but that range was 0.5 to 1.6, and it predicted the changes between one laboratory's films no better than assuming none. In–Zn and In–Ga–Zn oxides read 0.45 to 0.75, and no oxide of Hf or Zr could be checked. Other temperatures are nearly unchecked, and the cold values can be much lower still, as Si₃N₄'s was at 100 K.", "at_300_k_w_per_m_k": 0.94, "along_x_y_and_z_at_300_k_w_per_m_k": [0.971, 0.957, 0.893], "by_temperature_w_per_m_k": {"100 K": 0.464, "150 K": 0.651, "200 K": 0.783, "250 K": 0.876, "300 K": 0.94, "400 K": 1.02, "500 K": 1.06, "600 K": 1.09}}, "dielectric_response": {"method": "Perturbation theory in r²SCAN+rVV10 by our DFT code, on a shifted 2×2×2 mesh, with the ions' part from the harmonic modes at Γ. One soft mode can dominate that part in a cell.", "known_error": "These weren't themselves checked against measurements. In 356 oxide cells both constants were a median 2% above those of a method in VASP, whose static constant erred by about 25% against measured oxides. That one was 1.6 to 1.8 times too high for five of nine films with much La or Zr, and only 0.4 to 0.6 of the four highest measured constants, those of Nb₂O₅, SrTa₂O₆, LaLuO₃ and a bismuth borate.", "electronic_dielectric_constant": 4.48, "static_dielectric_constant": 21.7, "mean_born_charges_e": {"Hf": 5.25, "O": -2.51, "Ta": 6.04, "Zn": 2.27, "Zr": 5.18}}, "run_times": ["r²SCAN+rVV10 relaxation, perturbation theory with a field and Allen–Feldman sums in our DFT code (102 atoms): 680 s on 16 vCPUs (AMD EPYC)."]}